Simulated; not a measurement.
{"material": "amorphous SiO₂/largely crystalline HfO₂ with an oxide layer of 50% Ge and 50% Sr, at 3.6×10¹⁴ cations/cm²", "family": "thinner and thicker dipole layers between amorphous silica and largely crystalline hafnia", "design": {"dopant": "Sr", "codopant": "Ge", "share": 50, "cations": 4}, "added_cations_1e14_per_cm2": {"Ge": 1.81, "Sr": 1.81}, "method": "Learned potentials made this structure. NEP89 quenched the two films, and PET-MAD relaxed them, and then, with every mass set to 25 u, melted the middle of the stack at 5000 K, held it at 3200 K for 4.5 ps, cooled it to 1400 K in 9 ps and then to 100 K, and relaxed it. r²SCAN at 500 eV (PAW, Γ point, dipole correction) then relaxed it for up to 12 steps, towards 0.12 eV/Å. Atoms tagged 0 stayed where the potentials put them, and those tagged 2 moved as one body. The undoped stacks' and crystalline oxides' values were calculated beforehand in the DFT code, with the same PAW files. A threshold shift is the vacuum step of a blank, which is the same stack with a layer of HfO₂, less this stack's. The blank's layer has as many cations as this one. What HSE06 adds to the blank is taken from a blank with eight. No cell was tested for whether bonds still join the silica to the hafnia.", "check_against_measurements": "At this dose the method failed its check. With La, Al and Y, mean shifts from the blank were 0.165 V off, where predicting no shift gives 0.166, though the three came out in the measured order. From the stack with no layer, which wasn't the check's zero, they were 0.05 V off. The measured values were interpolated or scaled from other doses, and the other elements and quantities are unchecked at this one. No measured shift was compared for Ge. Measured with Sr alone, in other stacks: the most negative of five caps of unknown dose (Kirsch et al., Applied Physics Letters, 2008), whose shifts were 0.25 to 0.6 V in size (Sivasubramani et al., VLSI Symposium 2007).", "limits": "There is no silicon channel, gate metal or fixed charge, and the layer was put at the interface by hand. The potentials have no explicit long-range electrostatics. PET-MAD's energies favour large dipoles more than r²SCAN's do, so it probably exaggerates differences between layers. The slab's free faces can set its gap. The melt's height is fixed by an assumed volume for each oxide, which the added thickness mostly repeats.", "note": "This is one small glass. Its step scatters from glass to glass by 0.6 to 1.2 V, depending on the layer, so only the mean of many is a prediction. A state's shares are as the DFT code divides it among the atoms, and another division would give other shares.", "zero_of_the_shifts": "The blank only adds HfO₂ to HfO₂, which should shift nothing, yet its vacuum step lies 0.21 ± 0.05 V from that of the stack with no layer, for an unknown cause. So the zero of these shifts is unsure by about that much, and those from the blank were mostly more negative than the measured ones.", "threshold_shift_of_all_cells_V": {"mean": -0.44, "standard_error": 0.072, "cells": 128, "mean_from_the_stack_with_no_layer": -0.226}, "r2SCAN": {"vacuum_step_hafnia_less_silica_eV": -1.78, "slab_gap_eV": 4.356, "highest_filled_state_shares": {"Si": 0.0, "O": 0.94, "Hf": 0.05, "Sr": 0.0, "Ge": 0.0}, "lowest_empty_state_shares": {"Si": 0.0, "O": 0.39, "Hf": 0.6, "Sr": 0.0, "Ge": 0.0}, "threshold_shift_V": -0.192, "largest_force_left_eV_per_angstrom": 0.112, "dopants": {"Ge": {"effective_coordination_number": 3.94, "oxygen_bond_angstrom": 1.748, "share_of_its_oxygens_on_Si": 0.38, "share_of_its_oxygens_on_Hf": 0.5}, "Sr": {"effective_coordination_number": 4.27, "oxygen_bond_angstrom": 2.466, "share_of_its_oxygens_on_Si": 0.22, "share_of_its_oxygens_on_Hf": 0.67}}, "Si_O_Si_bridges": 45, "oxygens_on_one_Si": 6, "O_O_bonds": 0}, "structure_from_the_learned_potentials": {"cell_angstrom": [10.5, 10.5, 28.0], "elements": "Si O O O O O Si Si Si O O Si O O O O Si O Si O O Si Si O O O Si O O Si O O Si Si O Si O Si O O Si Si Si O O O O O Si O O O O O O O O O Si O O O Si O Si O Si O O O Si O Hf Hf Hf O O O O O O O O O O O O Hf Hf Hf O O Hf Hf Hf O Hf Hf O Hf Hf O O O O O Hf O O O Hf Hf O Hf O O O Hf O Hf O O O O O O O O Hf O O O O O O Hf Hf Hf O Hf O O O O Sr O Ge O Sr O O O O Ge", "tags": "1110001011101001010110000001010001111000110010010101001010110110100101012222112221122111111211222121212111221111211122122111122222122121222111221111111111", "positions_angstrom": [[9.628, 6.194, 11.078], [9.253, 5.206, 9.858], [4.797, 9.869, 10.328], [1.648, 9.165, 5.718], [3.771, 7.743, 5.34], [7.476, 1.032, 5.981], [1.34, 2.371, 12.646], [8.667, 5.42, 8.394], [7.071, 5.466, 11.399], [2.652, 2.9, 13.402], [6.757, 4.119, 10.511], [5.131, 8.196, 6.127], [0.554, 9.656, 12.868], [7.151, 5.95, 8.274], [3.136, 3.356, 7.283], [6.909, 6.896, 10.658], [9.757, 3.975, 6.372], [8.562, 5.555, 12.152], [4.71, 3.02, 7.255], [4.686, 2.934, 11.542], [1.882, 4.386, 9.455], [0.182, 9.459, 6.334], [2.316, 7.725, 6.036], [6.136, 0.165, 8.003], [9.752, 8.157, 5.997], [8.655, 4.036, 7.56], [6.038, 0.501, 6.444], [2.24, 9.261, 10.863], [9.465, 2.635, 5.566], [1.641, 4.719, 11.025], [4.958, 1.707, 6.317], [1.26, 6.576, 5.617], [10.224, 6.617, 6.182], [3.794, 8.781, 11.024], [0.769, 3.496, 11.648], [5.756, 2.825, 10.3], [4.644, 4.125, 14.034], [5.891, 5.716, 7.285], [1.317, 1.88, 8.585], [0.708, 3.971, 7.089], [6.176, 10.438, 9.631], [3.839, 3.733, 12.685], [0.189, 0.71, 8.744], [9.818, 6.382, 7.753], [7.491, 8.683, 12.623], [0.458, 9.828, 7.91], [9.933, 0.17, 5.618], [6.492, 1.38, 10.362], [9.016, 1.282, 6.334], [1.908, 1.121, 11.798], [6.062, 6.858, 6.111], [0.046, 0.212, 10.289], [9.345, 1.273, 7.955], [4.539, 5.926, 8.177], [3.75, 7.48, 10.043], [2.402, 7.455, 7.646], [9.315, 7.766, 10.888], [9.585, 5.311, 5.444], [1.135, 10.259, 11.423], [3.029, 4.907, 11.85], [4.741, 8.423, 7.698], [4.124, 8.389, 12.561], [6.004, 4.995, 14.09], [5.104, 2.772, 8.8], [7.722, 8.272, 11.121], [5.697, 9.625, 5.621], [1.774, 3.389, 8.154], [0.717, 6.035, 11.402], [5.662, 4.224, 6.686], [5.988, 5.516, 12.57], [3.788, 7.325, 8.453], [7.367, 9.399, 9.994], [4.366, 4.481, 22.22], [7.866, 9.733, 22.238], [6.116, 1.816, 21.123], [7.866, 0.701, 20.846], [9.428, 9.772, 18.33], [6.214, 9.801, 18.734], [6.117, 8.439, 22.607], [4.367, 3.228, 20.635], [7.869, 8.482, 20.653], [0.961, 7.302, 16.87], [1.212, 10.266, 17.728], [6.114, 5.628, 22.653], [6.112, 0.382, 22.659], [4.362, 2.202, 16.865], [6.113, 2.076, 18.85], [4.521, 7.948, 14.488], [4.508, 8.659, 18.626], [6.156, 6.156, 17.228], [7.447, 7.782, 16.802], [4.366, 0.7, 20.838], [0.643, 8.469, 18.453], [2.79, 6.388, 17.042], [4.365, 9.735, 22.235], [0.865, 0.702, 20.839], [0.866, 4.482, 22.226], [8.048, 3.661, 18.517], [4.368, 8.48, 20.652], [5.811, 0.756, 17.374], [7.864, 4.48, 22.224], [0.215, 1.831, 13.671], [2.616, 0.385, 22.656], [9.545, 2.008, 18.972], [6.097, 7.256, 19.012], [2.865, 6.911, 15.028], [2.617, 7.07, 21.132], [9.612, 3.189, 22.599], [9.743, 4.597, 18.732], [7.64, 0.464, 16.716], [4.37, 3.557, 18.391], [0.833, 3.457, 18.572], [9.619, 8.441, 22.609], [7.885, 8.562, 18.53], [8.662, 2.801, 16.638], [2.212, 0.334, 15.095], [7.866, 5.956, 20.84], [9.615, 1.819, 21.127], [5.862, 6.37, 14.973], [9.617, 7.072, 21.134], [2.618, 5.629, 22.653], [2.643, 2.176, 18.934], [3.952, 10.289, 17.688], [9.526, 7.368, 19.055], [2.352, 4.718, 18.211], [2.617, 3.189, 22.591], [0.861, 3.228, 20.642], [9.617, 0.384, 22.66], [2.616, 1.818, 21.122], [7.865, 3.229, 20.638], [10.067, 4.931, 14.966], [9.616, 5.629, 22.653], [0.867, 5.953, 20.839], [4.483, 7.566, 16.957], [0.866, 8.479, 20.652], [9.644, 0.915, 17.173], [0.866, 9.736, 22.234], [6.116, 7.071, 21.132], [6.114, 3.187, 22.592], [2.519, 1.066, 16.969], [2.648, 7.58, 18.881], [4.437, 5.034, 16.954], [4.367, 5.954, 20.835], [2.616, 8.441, 22.606], [0.565, 6.924, 14.374], [7.27, 4.081, 14.474], [0.677, 0.242, 14.304], [5.291, 9.523, 15.235], [7.657, 9.346, 14.844], [9.923, 10.284, 15.398], [0.82, 2.26, 16.916], [7.84, 5.106, 16.897], [6.184, 4.6, 18.687], [8.66, 4.245, 15.577]]}, "structure_after_r2SCAN": {"cell_angstrom": [10.5, 10.5, 28.0], "elements": "Si O O O O O Si Si Si O O Si O O O O Si O Si O O Si Si O O O Si O O Si O O Si Si O Si O Si O O Si Si Si O O O O O Si O O O O O O O O O Si O O O Si O Si O Si O O O Si O Hf Hf Hf O O O O O O O O O O O O Hf Hf Hf O O Hf Hf Hf O Hf Hf O Hf Hf O O O O O Hf O O O Hf Hf O Hf O O O Hf O Hf O O O O O O O O Hf O O O O O O Hf Hf Hf O Hf O O O O Sr O Ge O Sr O O O O Ge", "tags": "1110001011101001010110000001010001111000110010010101001010110110100101012222112221122111111211222121212111221111211122122111122222122121222111221111111111", "positions_angstrom": [[9.561, 6.188, 11.003], [9.232, 5.127, 9.845], [4.763, 9.908, 10.312], [1.648, 9.165, 5.718], [3.771, 7.743, 5.34], [7.476, 1.032, 5.981], [1.205, 2.35, 12.553], [8.667, 5.42, 8.394], [6.93, 5.6, 11.35], [2.49, 2.902, 13.344], [6.644, 4.189, 10.552], [5.131, 8.196, 6.127], [0.313, 9.643, 12.764], [7.151, 5.95, 8.274], [3.136, 3.356, 7.283], [6.891, 7.011, 10.554], [9.757, 3.975, 6.372], [8.44, 5.673, 12.093], [4.71, 3.02, 7.255], [4.569, 2.91, 11.507], [1.854, 4.438, 9.4], [0.182, 9.459, 6.334], [2.316, 7.725, 6.036], [6.136, 0.165, 8.003], [9.752, 8.157, 5.997], [8.655, 4.036, 7.56], [6.038, 0.501, 6.444], [2.156, 9.258, 10.808], [9.465, 2.635, 5.566], [1.552, 4.725, 10.963], [4.958, 1.707, 6.317], [1.26, 6.576, 5.617], [10.224, 6.617, 6.182], [3.727, 8.837, 10.994], [0.7, 3.452, 11.497], [5.696, 2.861, 10.315], [4.486, 4.203, 13.908], [5.891, 5.716, 7.285], [1.317, 1.88, 8.585], [0.708, 3.971, 7.089], [6.152, 10.492, 9.635], [3.681, 3.717, 12.61], [0.189, 0.71, 8.744], [9.818, 6.382, 7.753], [7.72, 8.634, 12.591], [0.458, 9.828, 7.91], [9.933, 0.17, 5.618], [6.449, 1.423, 10.395], [9.016, 1.282, 6.334], [1.83, 1.059, 11.817], [6.062, 6.858, 6.111], [-0.033, 0.229, 10.268], [9.345, 1.273, 7.955], [4.539, 5.926, 8.177], [3.746, 7.512, 10.045], [2.402, 7.455, 7.646], [9.331, 7.758, 10.71], [9.585, 5.311, 5.444], [1.034, 10.228, 11.387], [2.932, 4.906, 11.776], [4.741, 8.423, 7.698], [3.984, 8.562, 12.578], [5.65, 5.311, 13.901], [5.104, 2.772, 8.8], [7.786, 8.32, 11.044], [5.697, 9.625, 5.621], [1.774, 3.389, 8.154], [0.627, 6.017, 11.386], [5.662, 4.224, 6.686], [5.728, 5.805, 12.385], [3.788, 7.325, 8.453], [7.38, 9.508, 10.018], [3.616, 4.612, 21.996], [7.116, 9.865, 22.014], [5.365, 1.948, 20.9], [7.116, 0.833, 20.622], [8.65, 9.857, 17.961], [5.504, 9.917, 18.384], [5.367, 8.57, 22.384], [3.617, 3.359, 20.411], [7.119, 8.614, 20.429], [0.25, 7.598, 16.623], [0.42, 10.504, 17.613], [5.363, 5.759, 22.429], [5.362, 0.514, 22.436], [3.626, 2.312, 16.61], [5.353, 2.208, 18.571], [3.847, 8.206, 14.558], [3.776, 8.811, 18.422], [5.412, 6.268, 17.056], [6.711, 7.89, 16.578], [3.616, 0.832, 20.614], [-0.107, 8.66, 18.242], [1.996, 6.546, 16.827], [3.615, 9.866, 22.011], [0.115, 0.833, 20.615], [0.115, 4.614, 22.002], [7.264, 3.732, 18.309], [3.618, 8.612, 20.428], [5.068, 0.789, 16.956], [7.114, 4.612, 22.0], [-0.042, 1.892, 13.468], [1.866, 0.516, 22.432], [8.798, 2.093, 18.745], [5.348, 7.386, 18.801], [2.164, 7.163, 14.804], [1.867, 7.202, 20.909], [8.862, 3.32, 22.375], [8.947, 4.69, 18.583], [6.959, 0.711, 16.406], [3.707, 3.62, 18.173], [0.072, 3.628, 18.342], [8.869, 8.572, 22.385], [7.157, 8.65, 18.307], [8.036, 2.989, 16.416], [1.675, 0.264, 15.034], [7.116, 6.088, 20.616], [8.865, 1.951, 20.904], [5.204, 6.61, 14.794], [8.867, 7.203, 20.91], [1.867, 5.761, 22.429], [1.912, 2.363, 18.72], [3.159, 10.449, 17.611], [8.813, 7.505, 18.838], [1.503, 4.921, 17.953], [1.867, 3.32, 22.367], [0.111, 3.36, 20.418], [8.867, 0.515, 22.436], [1.866, 1.949, 20.898], [7.115, 3.36, 20.414], [9.692, 5.22, 15.168], [8.865, 5.76, 22.43], [0.117, 6.085, 20.615], [3.747, 7.726, 16.727], [0.116, 8.611, 20.428], [8.947, 1.084, 16.93], [0.116, 9.867, 22.01], [5.366, 7.203, 20.908], [5.364, 3.318, 22.369], [1.797, 1.228, 16.839], [1.913, 7.706, 18.653], [3.68, 5.183, 16.795], [3.617, 6.085, 20.611], [1.866, 8.573, 22.382], [-0.198, 7.251, 14.154], [7.027, 4.565, 14.231], [0.19, 0.286, 14.154], [4.682, 9.873, 15.315], [7.044, 9.506, 14.64], [9.316, 10.431, 15.131], [0.121, 2.427, 16.672], [7.107, 5.234, 16.761], [5.443, 4.739, 18.516], [8.204, 4.527, 15.538]]}, "run_times": ["melt and quench of 2 cells with the learned potential PET-MAD, 64 runs (154 atoms): 1,842 to 5,367 s each on 4 vCPUs (AMD EPYC, Intel Xeon).", "r²SCAN relaxation, 128 runs (154 atoms): 109 to 813 s each on 16 vCPUs (AMD EPYC, Intel Xeon).", "HSE06 single point, 4 runs (154 atoms): 447 to 645 s each on 16 vCPUs (AMD EPYC)."]}